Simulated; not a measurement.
{"formula": "Nb5Cr4Al", "space_group": "P4/mmm", "property": "magnetic ground state among collinear orders", "method": {"name": "r²SCAN", "program": "dft", "known_error": "On metals of V to Ni other than oxides and halides in our tests, it told rightly whether a magnet has a net moment or is an antiferromagnet in 82 of 96, made strong magnets' net moments 14% too large on average, and gave moments to 13 of 22 that have no magnetic order. Its competing phases and elements may have used any of our builds. Put on one zero, their energies agreed within 0.13 meV per atom in nine of ten, but about one magnetic run in fifty ended in another state."}, "notes": ["The moments are spins alone, and a site's is that within a sphere whose radius is about 0.4 of its atom's shortest bond.", "A label such as Nb1 counts that element's sites, in the structure's order.", "r²SCAN puts the magnetic metals Cr, Fe and Co too low in energy beside many of their compounds, so one that has been made can seem unstable, most of all where that element is among its competing phases.", "Plain r²SCAN's moments in the antiferromagnetic metals that we tested were about right where the measured ones are large, but 1 to 2 μB too high where those are about 2 μB or less. Plain r²SCAN also gives moments, small or large, to many metals that have no magnetic order."], "caution": "Some of these results are doubtful; see the notes after them.", "values": {"magnetic_order": "antiferromagnetic", "kind_of_order_is_decided_in_this_method": false, "net_moment_μB_per_formula_unit": 0.0, "site_moments_μB": {"Nb1": [0.43, -0.43], "Nb2": [0.24, -0.24], "Cr1": [1.26, -1.26], "Cr2": [0.23, -0.23]}, "list_of_orders": [{"order": "the ground state's order (spins opposed in all of the Cr1–Nb1 pairs at 2.69 Å, none of the Cr1–Cr1 pairs at 3.06 Å, none at 3.13 Å and all at 12.49 Å)", "energy_meV_per_magnetic_atom": -4.2}, {"order": "parallel spins", "energy_meV_per_magnetic_atom": 0}, {"order": "spins opposed in all of the Cr1–Nb1 pairs at 2.69 Å, none of the Cr1–Cr1 pairs at 3.06 Å, 1/4 at 3.13 Å and none at 12.49 Å (0.4 μB on only half of the Nb)", "energy_meV_per_magnetic_atom": 25}]}, "structure": {"cell": {"a": 3.133, "c": 15.552}, "sites": [["Nb", "1a", 0, 0, 0], ["Nb", "2g", 0, 0, 0.1989], ["Nb", "2g", 0, 0, 0.3904], ["Cr", "2h", 0.5, 0.5, 0.0984], ["Cr", "2h", 0.5, 0.5, 0.2998], ["Al", "1d", 0.5, 0.5, 0.5]], "relaxed_in": "r²SCAN", "starting_structure": "a guess, made by putting other elements into a known structure and scaling its cell"}, "ground_state": {"method": "r²SCAN", "program": "dft", "energy_above_hull_meV_per_atom": 192}, "notes_on_the_results": {"notes": ["By their coarse meshes of k-points, the list's energies can be several meV off.", "The magnetic order is undecided, since the lowest states are too close to rank with confidence. One of them has a net moment of 1.7 μB per formula unit, and the values are for another. Spins are parallel out to 11.70 Å, and opposed in all of the Cr1–Cr1 pairs at 12.49 Å and in none at 12.53 Å. That leaves out the Cr atoms with smaller moments. The spins form (001) layers 3.1 to 12.5 Å apart, two up and two down.", "This is the lowest state found from 34 collinear starts. The list's distances and energies, per magnetic atom, are from rougher runs with fewer k-points, on the structure relaxed from parallel spins. With the full k-points, and relaxed only where that promised a gain, this state lies 3.3 meV per magnetic atom below parallel spins. Relaxing this order promised next to no gain, so its structure is the one to which the parallel start relaxed. The list leaves out further states, from +33 up. The atoms that count as magnetic here are half of the Cr."]}}